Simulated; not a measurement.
{"formula": "SrMg4Ga2", "space_group": "Cmmm", "property": "surface energy and work function", "of": {"face": "(0 1 0)", "termination": "2 Mg, with Ga at 1.62 Å beneath it as cut"}, "method": {"name": "r²SCAN on a slab", "program": "our DFT code", "known_error": "In our r²SCAN tests, work functions were 0.2 eV too low on average and up to 0.7 (37 faces of 16 crystals), and five elements' mean surface energies within 21% of measurement; compounds' are untested."}, "notes": ["The surface stress is rough: in our test on one face of a metal, it went from 0.8 to 1.9 N/m with the mesh and the thickness.", "The cut breaks 38.5 Mg–Mg (3.20 to 3.21 Å) bonds per nm², for the two new faces together.", "The slab is bare and stoichiometric. A learned potential (PET-OMat) chose its cut and starting positions, from which r²SCAN relaxed it. A reconstruction may have been missed, and no other thickness was tried."], "structure": {"cell": {"a": 4.556, "b": 16.008, "c": 4.556}, "sites": [["Sr", "2a", 0, 0, 0], ["Mg", "4i", 0, 0.3202, 0], ["Mg", "4j", 0, 0.1794, 0.5], ["Ga", "4j", 0, 0.4214, 0.5]], "relaxed_in": "r²SCAN", "starting_structure": "a calculated one from the Alexandria database", "slab": {"atoms": 14, "thickness_A": 16.0, "surface_cell": {"a": 4.56, "b": 4.56, "gamma": 90.0}}}, "values": {"surface_energy_J_per_m2": 0.8, "work_function_eV": 3.54, "tensile_surface_stress_averaged_over_directions_N_per_m": 0.1, "outer_atoms_move_out_from_slab_middle_A": {"Mg": -0.1}}, "ground_state": {"method": "r²SCAN", "program": "our DFT code", "energy_above_hull_meV_per_atom": 7, "magnetic_order": "none"}, "repeats": [{"of": "a slab", "report": ["VASP repeated this slab, with its atoms where our DFT code left them. Its figures, with our DFT code's in brackets, are: surface energy 0.81 J/m² (0.8 J/m²); surface stress 0.1 N/m (0.1 N/m); work function 3.55 eV (3.54 eV).", "Its runs were for 2 slabs together."]}], "notes_on_the_results": {"notes": ["Another cut of this face gives 0.96 J/m²."]}, "run_times": {"this_property": ["The learned potential PET-OMat, first guess at the structure, which DFT may not use (7 atoms): 12 s on 4 vCPUs (AMD EPYC).", "The learned potential PET-OMat, screening and relaxations of candidate slabs, 3 runs (at most 112 atoms): from 32 s (1 face) to 2.9 min (13 faces) on 16 vCPUs, summing to 4.1 min.", "Our DFT code, r²SCAN relaxation in a fixed cell, 5 runs (cell with vacuum): from 12 s (14 atoms, 64 k-points, 4 steps) to 88 s (21 atoms, 64 k-points, 5 steps) on 16 vCPUs, summing to 3.8 min.", "Our DFT code, r²SCAN single point, 10 runs: from 13 s (7 atoms, 1,296 k-points) to 99 s (28 atoms, 54 k-points, cell with vacuum) on 16 vCPUs, summing to 7.2 min.", "Together these used 4.0 vCPU-hours.", "These runs were for 5 cuts of its faces together."]}}